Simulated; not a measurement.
{"formula": "MnTiNbSe4", "space_group": "P1", "property": "relaxed structure and formation energy", "method": {"name": "r²SCAN", "program": "dft", "known_error": "On magnetic metals in our tests, it missed measured formation enthalpies by 0.08 eV per atom and volumes by 2% on average. Its competing phases and elements may have used any of our builds. Put on one zero, their energies agreed within 0.13 meV per atom in nine of ten, but about one magnetic run in fifty ended in another state."}, "notes": ["A learned potential took the relaxation's first steps, and DFT finished it. No distortion of lower symmetry was looked for, except any that an order of spins or orbitals brings, so the crystal may be unstable against one.", "The hull is built from a list of measured and predicted phases of these elements, in the same method. Most of those were relaxed by a learned potential and then loosely by DFT, which in a few left the potential's cell as it was.", "In our tests the cohesive energies of 22 transition metals missed by 0.4 eV per atom on average, and a compound carries its elements' errors in proportion.", "A label such as Mn1 counts that element's sites, in the structure's order.", "Our list of phases has no other structure of this formula, so none was compared.", "r²SCAN can give a metal moments that are too large, or that the real one lacks, and can choose the wrong order."], "caution": "Some of these results are doubtful; see the notes after them.", "values": {"formation_energy_eV_per_atom": -1.094, "energy_above_hull_meV_per_atom": 53, "cohesive_energy_eV_per_atom": 4.59, "band_gap_eV": 0.0, "states_at_fermi_level_per_eV_per_atom": 0.13, "unenhanced_sommerfeld_coefficient_mJ_per_K2_per_mol_of_atoms": 0.32, "density_g_per_cm3": 5.89, "volume_Å3_per_atom": 20.6, "magnetic_order": "antiferromagnetic", "kind_of_order_is_decided_in_this_method": true, "net_moment_μB_per_formula_unit": 0.0, "dimensions_of_bonding": 3, "is_polar": true, "nearest_neighbours_Å": {"Ti–Se": 2.52, "Nb–Se": 2.54, "Mn–Se": 2.6}, "neighbours": {"Mn1 and Mn2": "6 Se at 2.60 to 2.73 Å, 1 Ti at 3.19 to 3.23 Å and 1 Nb at 3.17 to 3.22 Å [MnSe₆ octahedron, angles 84 to 97°]", "Ti1 and Ti2": "6 Se at 2.52 to 2.80 Å, 2 Nb at 2.99 to 3.35 Å and 1 Mn at 3.19 to 3.23 Å [TiSe₆ octahedron, angles 80 to 108°]", "Nb1 and Nb2": "6 Se at 2.54 to 2.79 Å, 2 Ti at 2.99 to 3.35 Å, 1 Mn at 3.17 to 3.22 Å and 1 Nb at 3.19 Å [NbSe₆ octahedron, uneven bonds, angles 77 to 109°]", "Se1 and Se2": "2 Mn at 2.66 to 2.73 Å, 2 Ti at 2.65 to 2.68 Å and 1 Nb at 2.78 to 2.79 Å", "Se3 and Se4": "2 Ti at 2.56 Å, 1 Nb at 2.56 to 2.57 Å and 1 Mn at 2.60 to 2.69 Å", "Se5 and Se6": "1 Ti at 2.52 to 2.58 Å, 1 Mn at 2.61 to 2.65 Å and 2 Nb at 2.54 to 2.66 Å", "Se7 and Se8": "2 Nb at 2.64 to 2.77 Å, 2 Mn at 2.66 to 2.71 Å and 1 Ti at 2.74 to 2.80 Å"}, "shortest_distances_of_other_pairs_Å": {"Ti–Ti": 3.54, "Mn–Mn": 3.56}, "lowest_mixture_of_other_formulas": [{"formula": "TiNb3Se6", "space_group": "P6_322", "share_of_atoms": 0.476, "formation_energy_eV_per_atom": -1.159, "structure_is_from": "the Materials Project"}, {"formula": "MnTi2Se4", "space_group": "C2/m", "share_of_atoms": 0.333, "formation_energy_eV_per_atom": -1.25, "structure_is_by_analogy": true}, {"formula": "MnSe", "space_group": "F-43m", "share_of_atoms": 0.191, "formation_energy_eV_per_atom": -0.94, "structure_is_from": "the Materials Project"}], "energy_above_that_mixture_meV_per_atom": 53}, "structure": {"cell": {"a": 6.391, "b": 7.193, "c": 7.2, "alpha": 75.49, "beta": 89.97, "gamma": 65.06}, "sites": [["Mn", "1a", 0, 0, 0], ["Mn", "1a", 0.0229, 0.9942, 0.507], ["Ti", "1a", 0.7031, 0.504, 0.3731], ["Ti", "1a", 0.716, 0.5073, 0.8805], ["Nb", "1a", 0.3056, 0.4919, 0.6028], ["Nb", "1a", 0.3095, 0.4931, 0.1591], ["Se", "1a", 0.0273, 0.2782, 0.6807], ["Se", "1a", 0.0323, 0.2759, 0.1869], ["Se", "1a", 0.4643, 0.7747, 0.0585], ["Se", "1a", 0.4719, 0.7671, 0.5623], ["Se", "1a", 0.5458, 0.2413, 0.9435], ["Se", "1a", 0.5707, 0.2033, 0.4515], ["Se", "1a", 0.9661, 0.7365, 0.3187], ["Se", "1a", 0.9964, 0.7137, 0.8261]], "relaxed_in": "r²SCAN", "before_relaxation": {"source": "a calculated one from the Open Quantum Materials Database", "space_group": "Cm", "cell": {"a": 13.75, "b": 3.526, "c": 6.444, "beta": 117.11}, "sites": [["Mn", "2a", 0, 0, 0], ["Ti", "2a", 0.2539, 0, 0.3167], ["Nb", "2a", 0.7499, 0, 0.707], ["Se", "2a", 0.1072, 0, 0.4539], ["Se", "2a", 0.3663, 0, 0.0436], ["Se", "2a", 0.6403, 0, 0.9863], ["Se", "2a", 0.8937, 0, 0.5536]]}}, "repeats": [{"of": "relaxation and ground state", "report": ["It gave no result. It was stopped before it finished."], "run_times": {"this_calculation": ["The learned potential PET-OMat, finite-difference Hessian to precondition DFT's relaxation (28 atoms): 16 s on 4 vCPUs (AMD EPYC)."]}}], "notes_on_the_results": {"notes": ["The states at the Fermi level are averaged over about 0.1 eV. Its bands overlap so little that this average may be what gives it most of them, so they and the Sommerfeld coefficient are only rough.", "The crystal's relaxation began in space group Cm with 7 atoms in the primitive cell, and didn't keep that symmetry.", "Through its 6 Se, each Mn shares faces with 1 Ti and 1 Nb, edges with 2 Mn, and corners with 6 Ti and 6 Nb. Through its 6 Se, each Ti shares a face with 1 Mn, edges with 2 Ti and 4 Nb, and corners with 6 Mn. Through its 6 Se, each Nb shares a face with 1 Mn, edges with 4 Ti and 2 Nb, and corners with 6 Mn.", "The formation energy is relative to antiferromagnetic δ-Mn (lower in r²SCAN than its usual form), ω-Ti (lower in r²SCAN than its usual form), bcc Nb and trigonal Se.", "The MnSe in the mixture lies 40 meV per atom below its usual form, which is in space group Fm-3m (COD 1541251).", "Any gap is under 0.05 eV, as the valence and conduction bands touch or nearly do. They are at most 0.03 eV apart.", "Its bands, in r²SCAN, touch or overlap only slightly, and that functional can close a real gap."]}, "run_times": {"relaxation_and_ground_state": ["The learned potential PET-OMat, first guess at the structure, which DFT may not use (7 atoms): 25 s on 4 vCPUs (AMD EPYC).", "r²SCAN single point (7 atoms, 64 k-points, spin-polarised): 19 s on 4 vCPUs (AMD EPYC).", "r²SCAN single point, 22 runs (spin-polarised): from 10 s (7 atoms, 480 k-points, light settings) to 6.9 min (28 atoms, 144 k-points, light settings) on 16 vCPUs (AMD EPYC), summing to 25 min.", "r²SCAN relaxation, 4 runs (spin-polarised): from 28 s (7 atoms, 288 k-points, 7 steps) to 5.4 min (28 atoms, 80 k-points, 10 steps) on 16 vCPUs (AMD EPYC), summing to 10 min.", "r²SCAN single point with band energies, 2 runs (28 atoms, 192 k-points, spin-polarised): 3.4 min (bands at 46 k-points) and 7.8 min (bands at 265 k-points) on 16 vCPUs (AMD EPYC).", "Together these used 12 vCPU-hours."]}}